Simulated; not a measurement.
{"formula": "La8InGa2", "space_group": "Immm", "property": "orbital make-up of the electronic states", "method": {"name": "r²SCAN, with Löwdin's projections of the states", "program": "our DFT code", "known_error": "In our tests on 61 crystals, our DFT code and VASP agreed within 0.05 eV on a centre and 1 point on a share nine times in ten, but another choice of orbitals often changes a share by 10 to 60% of itself, and typically moves a centre by 0.1 eV, or by 0.3 for an early metal's d and 0.7 for a metal's p."}, "notes": ["Our DFT code projects the states on free atoms' orbitals, made orthogonal by Löwdin's method, and our own script averages over energy, so counts and shares are approximate.", "A shell's centre is the mean energy of the middle 80% of its filled states, over all its element's atoms, and its marks are the means around their 10% and 90% points. Its count includes its share of the bonds, so a formally empty shell has one too.", "Energies are from the Fermi level, and states are counted down to −12 eV, or −17 for La 5d, In 5s, In 5p, Ga 4s and Ga 4p. A shell may have gaps between its marks, so its centre is a mean and needn't be a level. Weight in a distant band can pull a mark far out, and the centre too.", "Densities of states are of both spins, and are converged to about 5%, except beside narrow peaks and in dips. Those at the Fermi level are averaged over about 0.1 eV, so beside a steep edge they take in its tail.", "The rest of the states lies in shells that aren't named, such as most elements' outer s, or in no orbital, as between the atoms. Most metals' empty p shells aren't projected on, so their neighbours' counts and shares take in part of that weight.", "The d shell of La is wide enough to take in part of the neighbours' states, so its weight in the filled states and at the Fermi level can be too high.", "The f shell of La is empty in the free atom, so its count is mixed in from other states, and its weight in the filled states and at the Fermi level depends much on the projection.", "These states are calculated without spin–orbit coupling, which would split In 5p."], "structure": {"cell": {"a": 5, "b": 8.861, "c": 15.545}, "sites": [["La", "4g", 0, 0.3327, 0], ["La", "4i", 0, 0, 0.1525], ["La", "8l", 0, 0.2237, 0.344], ["In", "2b", 0, 0.5, 0.5], ["Ga", "4j", 0.5, 0, 0.305]], "relaxed_in": "r²SCAN", "starting_structure": "a calculated one from the Alexandria database"}, "values": {"filled_shells": {"La 5d": {"electrons_per_atom": 2.3, "centre_eV": -1.21, "lower_mark_eV": -3.8, "upper_mark_eV": -0.2}, "La 4f": {"electrons_per_atom": 0.1, "centre_eV": -0.83, "lower_mark_eV": -2.4, "upper_mark_eV": -0.1}, "In 5s": {"electrons_per_atom": 1.2, "centre_eV": -5.37, "lower_mark_eV": -5.6, "upper_mark_eV": -4.7}, "In 5p": {"electrons_per_atom": 2.1, "centre_eV": -1.46, "lower_mark_eV": -2.2, "upper_mark_eV": -0.5}, "Ga 4s": {"electrons_per_atom": 1.2, "centre_eV": -5.91, "lower_mark_eV": -6.1, "upper_mark_eV": -5.2}, "Ga 4p": {"electrons_per_atom": 2.1, "centre_eV": -1.44, "lower_mark_eV": -2.2, "upper_mark_eV": -0.5}}, "states_at_the_fermi_level_per_eV_per_atom": 0.97, "mean_states_per_eV_per_atom_in_ranges_from_the_fermi_level": {"−1.5 to 0 eV": 1.04, "−0.3 to 0 eV": 1.05, "0 to 0.3 eV": 1.25, "0 to 1.5 eV": 1.49}, "shares_at_the_fermi_level_percent": {"La 5d": 72, "La 4f": 9, "Ga 4p": 7, "In 5p": 4, "Ga 4s": 1, "the rest": 7}, "states_at_the_fermi_level_per_eV_per_atom_of_its_element": {"La 5d": 0.96, "La 4f": 0.12, "In 5s": 0.023, "In 5p": 0.42, "Ga 4s": 0.03, "Ga 4p": 0.36}}, "ground_state": {"method": "r²SCAN", "program": "our DFT code", "energy_above_hull_meV_per_atom": 75, "magnetic_order": "none"}, "notes_on_the_results": {"notes": ["Within 1.5 eV of the Fermi level the density of states, per eV and atom and averaged over about 0.1 eV, is highest (2.04) at the upper end of that range. Within 1.5 eV of the Fermi level it is lowest (0.65) at −0.75 eV."]}, "run_times": {"this_property": ["Our DFT code, r²SCAN single point with density of states (11 atoms, 8×8×8 k-mesh, 14×14×14 k-mesh for the density of states): 2.8 min on 16 vCPUs (Intel Xeon)."]}}